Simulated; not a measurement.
{"formula": "YAlSn2", "space_group": "P4/mmm", "property": "Mössbauer parameters", "of": {"nucleus": "119Sn"}, "method": {"name": "r²SCAN", "program": "dft", "known_error": "In our tests its isomer shifts missed 27 measured ones by 0.12 mm/s on average, and its splittings were typically a quarter off, and too large for tin(II)."}, "notes": ["The parameters are for atoms at rest. Velocities are for the γ ray of 23.87 keV. The splitting has the sign of eQVzz, for the excited level's tabulated quadrupole moment Q of −132 mb (Stone, IAEA, INDC(NDS)-0833, 2021).", "The isomer shift is against CaSnO₃ or SnO₂, from the density at the nucleus by a straight line that is fitted to the measured shifts of 27 sites. How well it ranks similar crystals hasn't been tested.", "Spin–orbit coupling is left out, which can move the gradients at and beside Sn. In our tests it moved some heavy elements' by next to nothing, and Bi's in Bi₂Se₃ by over half."], "values": {"sites": {"Sn": {"isomer_shift_mm_per_s": 2.32, "quadrupole_splitting_mm_per_s": -1.43, "Vzz_1e21_V_per_m2": 16.7, "asymmetry": 0.46, "Vzz_axis": "at right angles to c"}}}, "structure": {"cell": {"a": 4.607, "c": 4.46}, "sites": [["Y", "1a", 0, 0, 0], ["Al", "1c", 0.5, 0.5, 0], ["Sn", "2e", 0, 0.5, 0.5]], "relaxed_in": "r²SCAN", "starting_structure": "a calculated one from the Alexandria database"}, "ground_state": {"method": "r²SCAN", "program": "dft", "energy_above_hull_meV_per_atom": 101, "magnetic_order": "none"}, "notes_on_the_results": {"notes": ["By Löwdin's projections, Sn's valence shell holds 1.43 s and 2.62 p electrons, of which the p orbital along the axis of Vzz holds 0.74 electrons, and the two across it 0.94 each on average. These counts move charge from anions to cations, so they compare only between sites with like neighbours, and to about 0.03 electron. In our tests an imbalance of under 0.2 electron followed the gradient poorly. In a few test crystals an s electron was worth about +3.6 mm/s of shift, and a p electron −0.4."]}, "run_times": {"this_property": ["r²SCAN single point with electric field gradients (4 atoms, 10,404 k-points): 17 s on 16 vCPUs (Intel Xeon).", "r²SCAN single point with electric field gradients (4 atoms, 4,056 k-points): 34 s on 4 vCPUs (Intel Xeon).", "r²SCAN single point (4 atoms, 2,304 k-points): 30 s on 4 vCPUs (Intel Xeon).", "Together these used 8.8 vCPU-minutes."]}}